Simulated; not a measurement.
{"material": "CuAu(101) on TiSi₂(111) (C54 structure)", "family": "metal films on silicides and a germanide", "design": {"metal": "CuAu(101)", "substrate": "TiSi2(111)"}, "interface": "CuAu(101) on TiSi₂(111) (C54 structure)", "metal_structure": "L1₀", "model": "A clean film on a clean face, at 0 K. It is strained to a common cell with at least six of its atoms to a layer, and never to a smaller one or a multiple of that, even where the two lattices match, so it usually meets the face at many different sites. The work of adhesion is the work to part them, or twice the metal's surface energy if that is less. The contact angle follows from it by the Young–Dupré equation.", "method": "r²SCAN+rVV10 with PAW at 450 eV, in the DFT code. The learned potential PET-MAD searched for the face's reconstruction and the film's placing, and DFT relaxed the lowest that it found, with the ceramic's lower half held and the film's outer layers rigid. There is no dipole correction. Each material's crystal and surface energy, and an insulator's band edges, were calculated once beforehand, and aren't among this design's timed runs.", "check_against_measurements": {"summary": "No measurement of wetting was found for these crystals, so the values are unchecked. On insulating oxides and halides, the same method's changes were 0.73 J/m² off, against 0.84 for predicting none.", "properties": {}}, "warnings": ["The film is perfectly ordered, and none of its elements is let gather at a face. Its contact angle is only formal."], "work_of_adhesion_J_per_m2": 2.38, "work_to_part_J_per_m2": 2.38, "work_to_part_before_sides_relax_J_per_m2": 2.82, "work_to_part_by_PET_MAD_J_per_m2": 2.01, "given_back_as_sides_relax_J_per_m2": {"film": 0.37, "ceramic": 0.08}, "contact_angle_degrees": 46, "metal_surface_energy_J_per_m2": 1.41, "ceramic_surface_energy_mean_of_both_faces_J_per_m2": 1.87, "first_layer_above_highest_ceramic_atom_angstrom": 1.47, "first_layer_to_nearest_ceramic_atom": {"Au–Si": {"least_angstrom": 2.41, "mean_angstrom": 2.46, "film_atoms": 5, "film_atoms_near_the_least": 5, "near_means_within_angstrom": 0.35}, "Au–Ti": {"least_angstrom": 3.05, "mean_angstrom": 3.25, "film_atoms": 5, "film_atoms_near_the_least": 4, "near_means_within_angstrom": 0.35}, "Cu–Si": {"least_angstrom": 2.28, "mean_angstrom": 2.36, "film_atoms": 5, "film_atoms_near_the_least": 5, "near_means_within_angstrom": 0.35}, "Cu–Ti": {"least_angstrom": 2.8, "mean_angstrom": 2.83, "film_atoms": 5, "film_atoms_near_the_least": 5, "near_means_within_angstrom": 0.35}}, "in_the_top_angstrom_of_a_cell_of_the_bare_face": "2 Si and 1 Ti", "area_angstrom2": 67.4, "film_principal_strains": [0.0442, -0.0002], "angle_as_laid_between_film_shortest_in_plane_bond_and_face_shortest_repeat_degrees": 19.9, "k_mesh": [4, 3, 1], "crystals": ["TiSi₂ is indexed in Fddd, with a = 4.771 Å, b = 8.210 Å, c = 8.514 Å, as DFT relaxed it. It started from the Crystallography Open Database's entry 1532210, which PET-MAD relaxed first.", "CuAu is indexed in P4/mmm, with a = 2.845 Å, c = 3.533 Å, as DFT relaxed it. It started from the Crystallography Open Database's entry 9004223, which PET-MAD relaxed first."], "structure_relaxed_by_PET_MAD": {"cell_angstrom": [[5.946, 4.73, 0.0], [-8.297, 4.73, 0.0], [0.0, 0.0, 29.508]], "elements": ["Si", "Si", "Si", "Si", "Si", "Si", "Ti", "Ti", "Ti", "Ti", "Ti", "Ti", "Si", "Si", "Si", "Si", "Si", "Si", "Si", "Si", "Si", "Si", "Si", "Si", "Ti", "Ti", "Ti", "Ti", "Ti", "Ti", "Si", "Si", "Si", "Si", "Si", "Si", "Si", "Si", "Si", "Si", "Si", "Si", "Ti", "Ti", "Ti", "Ti", "Ti", "Ti", "Si", "Si", "Si", "Si", "Si", "Si", "Cu", "Cu", "Cu", "Cu", "Cu", "Au", "Au", "Au", "Au", "Au", "Cu", "Cu", "Cu", "Cu", "Cu", "Au", "Au", "Au", "Au", "Au", "Cu", "Cu", "Cu", "Cu", "Cu", "Au", "Au", "Au", "Au", "Au", "Cu", "Cu", "Cu", "Cu", "Cu", "Au", "Au", "Au", "Au", "Au"], "positions_angstrom": [[-2.473, 7.371, 5.5], [1.076, 2.64, 5.5], [-3.672, 2.64, 5.5], [-1.194, 5.444, 6.138], [-5.942, 5.444, 6.138], [3.554, 5.444, 6.138], [-0.037, 7.714, 6.47], [3.512, 2.984, 6.47], [-1.236, 2.984, 6.47], [1.135, 4.938, 7.251], [-3.612, 4.938, 7.251], [-0.063, 0.208, 7.251], [-2.407, 7.145, 7.841], [1.142, 2.415, 7.841], [-3.605, 2.415, 7.841], [-5.963, 4.353, 8.609], [3.533, 4.353, 8.609], [-1.215, 4.353, 8.609], [-0.093, 6.56, 8.888], [-4.841, 6.56, 8.888], [-1.292, 1.83, 8.888], [-2.45, 8.522, 9.843], [1.099, 3.791, 9.843], [-3.648, 3.791, 9.843], [-2.42, 5.981, 10.164], [1.129, 1.25, 10.164], [2.328, 5.981, 10.164], [-0.06, 7.898, 11.078], [3.489, 3.167, 11.086], [-1.253, 3.157, 11.088], [-0.011, 5.352, 11.392], [-4.766, 5.351, 11.379], [4.731, 5.347, 11.404], [-2.392, 7.327, 12.367], [1.152, 2.587, 12.371], [-3.591, 2.584, 12.37], [-2.492, 4.816, 12.588], [-7.218, 4.812, 12.631], [2.274, 4.813, 12.637], [-0.076, 6.742, 13.38], [-4.846, 6.718, 13.372], [-1.289, 1.98, 13.413], [-4.806, 4.229, 13.972], [4.692, 4.198, 14.057], [-0.094, 4.215, 13.943], [-2.4, 6.093, 14.736], [1.164, 1.391, 14.79], [2.346, 6.133, 14.8], [-1.286, 8.377, 15.187], [2.113, 3.703, 15.152], [-2.493, 3.646, 15.082], [-0.014, 6.342, 15.697], [-4.637, 6.638, 15.701], [-1.154, 1.601, 15.766], [2.121, 9.486, 16.855], [-2.878, 7.222, 17.24], [-7.946, 7.831, 16.896], [-2.238, 9.721, 17.205], [1.333, 5.768, 17.459], [-1.28, 5.116, 17.45], [-0.174, 8.104, 17.468], [-4.826, 9.049, 17.186], [-0.036, 10.998, 17.662], [-4.866, 12.002, 17.545], [4.034, 8.58, 19.696], [-1.187, 6.702, 19.596], [-5.636, 7.721, 19.695], [-0.484, 9.489, 19.703], [-5.026, 10.386, 19.607], [-3.801, 5.758, 19.495], [-3.101, 8.589, 19.517], [-7.683, 9.428, 19.616], [-2.415, 11.388, 19.457], [1.441, 7.623, 19.617], [1.278, 9.166, 21.792], [-3.949, 7.274, 21.792], [-8.457, 8.22, 21.792], [-3.23, 10.112, 21.792], [0.559, 6.328, 21.792], [-2.055, 5.382, 21.792], [-1.336, 8.22, 21.792], [-5.844, 9.166, 21.792], [-0.616, 11.058, 21.792], [3.172, 7.274, 21.792], [3.052, 8.794, 24.008], [-2.175, 6.902, 24.008], [-6.684, 7.848, 24.008], [-1.456, 9.74, 24.008], [-5.964, 10.686, 24.008], [-4.789, 5.956, 24.008], [-4.07, 8.794, 24.008], [-0.281, 5.01, 24.008], [-3.351, 11.632, 24.008], [0.438, 7.848, 24.008]]}, "structure_relaxed_by_DFT": {"cell_angstrom": [[5.946, 4.73, 0.0], [-8.297, 4.73, 0.0], [0.0, 0.0, 29.508]], "elements": ["Si", "Si", "Si", "Si", "Si", "Si", "Ti", "Ti", "Ti", "Ti", "Ti", "Ti", "Si", "Si", "Si", "Si", "Si", "Si", "Si", "Si", "Si", "Si", "Si", "Si", "Ti", "Ti", "Ti", "Ti", "Ti", "Ti", "Si", "Si", "Si", "Si", "Si", "Si", "Si", "Si", "Si", "Si", "Si", "Si", "Ti", "Ti", "Ti", "Ti", "Ti", "Ti", "Si", "Si", "Si", "Si", "Si", "Si", "Cu", "Cu", "Cu", "Cu", "Cu", "Au", "Au", "Au", "Au", "Au", "Cu", "Cu", "Cu", "Cu", "Cu", "Au", "Au", "Au", "Au", "Au", "Cu", "Cu", "Cu", "Cu", "Cu", "Au", "Au", "Au", "Au", "Au", "Cu", "Cu", "Cu", "Cu", "Cu", "Au", "Au", "Au", "Au", "Au"], "positions_angstrom": [[-2.473, 7.371, 5.5], [1.076, 2.64, 5.5], [-3.672, 2.64, 5.5], [-1.194, 5.444, 6.138], [-5.942, 5.444, 6.138], [3.554, 5.444, 6.138], [-0.037, 7.714, 6.47], [3.512, 2.984, 6.47], [-1.236, 2.984, 6.47], [1.135, 4.938, 7.251], [-3.612, 4.938, 7.251], [-0.063, 0.208, 7.251], [-2.407, 7.145, 7.841], [1.142, 2.415, 7.841], [-3.605, 2.415, 7.841], [-5.963, 4.353, 8.609], [3.533, 4.353, 8.609], [-1.215, 4.353, 8.609], [-0.093, 6.56, 8.888], [-4.841, 6.56, 8.888], [-1.292, 1.83, 8.888], [-2.45, 8.522, 9.843], [1.099, 3.791, 9.843], [-3.648, 3.791, 9.843], [-2.42, 5.981, 10.164], [1.129, 1.25, 10.164], [2.328, 5.981, 10.164], [-0.072, 7.902, 11.06], [3.472, 3.174, 11.072], [-1.264, 3.161, 11.074], [-0.021, 5.359, 11.397], [-4.774, 5.357, 11.377], [4.718, 5.354, 11.415], [-2.393, 7.34, 12.351], [1.146, 2.604, 12.364], [-3.594, 2.598, 12.356], [-2.487, 4.816, 12.579], [-7.216, 4.817, 12.628], [2.282, 4.819, 12.649], [-0.06, 6.76, 13.397], [-4.842, 6.717, 13.374], [-1.27, 1.986, 13.452], [-4.818, 4.23, 13.971], [4.674, 4.187, 14.072], [-0.104, 4.218, 13.958], [-2.393, 6.092, 14.722], [1.17, 1.391, 14.802], [2.338, 6.149, 14.816], [-1.274, 8.357, 15.121], [2.118, 3.718, 15.172], [-2.48, 3.653, 15.062], [-0.026, 6.28, 15.697], [-4.604, 6.686, 15.696], [-1.136, 1.572, 15.8], [2.123, 9.503, 16.81], [-2.833, 7.198, 17.252], [-7.909, 7.832, 16.92], [-2.218, 9.666, 17.17], [1.349, 5.702, 17.42], [-1.286, 5.082, 17.437], [-0.125, 8.097, 17.385], [-4.804, 9.01, 17.197], [-0.028, 10.948, 17.626], [-4.905, 12.003, 17.5], [4.05, 8.544, 19.648], [-1.162, 6.711, 19.542], [-5.612, 7.737, 19.611], [-0.448, 9.452, 19.65], [-4.991, 10.383, 19.554], [-3.788, 5.735, 19.435], [-3.082, 8.585, 19.474], [-7.695, 9.425, 19.57], [-2.37, 11.381, 19.393], [1.447, 7.599, 19.545], [1.251, 9.167, 21.702], [-3.976, 7.275, 21.702], [-8.484, 8.221, 21.702], [-3.257, 10.113, 21.702], [0.532, 6.329, 21.702], [-2.081, 5.383, 21.702], [-1.362, 8.221, 21.702], [-5.87, 9.167, 21.702], [-0.643, 11.059, 21.702], [3.146, 7.275, 21.702], [3.025, 8.795, 23.918], [-2.202, 6.903, 23.918], [-6.71, 7.849, 23.918], [-1.483, 9.741, 23.918], [-5.991, 10.687, 23.918], [-4.816, 5.957, 23.918], [-4.097, 8.795, 23.918], [-0.308, 5.011, 23.918], [-3.378, 11.633, 23.918], [0.411, 7.849, 23.918]]}, "run_times": ["search of a film's placings with PET-MAD (94 atoms): 49 s on 16 vCPUs (AMD EPYC).", "r²SCAN+rVV10 relaxation of a slab, 5 runs (40 to 94 atoms): 58 to 660 s each on 16 vCPUs (AMD EPYC, Intel Xeon)."]}